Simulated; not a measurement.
{"formula": "Ba2ZnSb2", "space_group": "Ibam", "property": "barrier to an ion's migration", "of": {"ion": "Zn", "charge": 2, "mechanism": "vacancy", "path": "the easiest"}, "method": {"name": "HSE06 in a supercell, on paths from nudged elastic bands in the learned potential PET-MAD", "program": "The DFT code, with UPET 0.3.1 and ASE 3.30 for the paths", "known_error": "In our tests on 21 barriers of charged defects in insulators, nearly all of them vacancies, HSE06 missed the measured one by 0.16 eV on average and was too low in 17, where r²SCAN missed by 0.13 eV."}, "notes": ["The barrier is the least energy, above the lowest form of one isolated vacancy, at which the hops that were found join into an endless path. The energy to make the vacancy, its binding to other defects, and zero-point motion are left out.", "The potential's own figures and the size corrections come from structures that the learned potential PET-MAD relaxed and DFT didn't. The potential was trained on r²SCAN, and has no notion of charge.", "Each energy has its own size correction, for the strain between the defect and its periodic copies, which the potential finds in a cell of 320 atoms.", "HSE06 samples the supercell's whole zone with a mesh of 3 k-points.", "The search follows a limited number of forms and hops, and can miss a lower path.", "Fixed settings of the search for hops, unless a run says otherwise: BFGS relaxes the defect's forms to 0.015 eV/Å or for 150 steps, whichever comes first. Each hop is first relaxed halfway along, in up to 5 of the roomiest ways past the atoms in between. Only hops that may bear on a barrier, and a few more, get a band, by one of those ways. Another way gets one only if its middle lies below that band's top, so a lower way can be missed. A band starts with 5 to 9 images between its ends, and has springs of 1 eV/Å² and the improved tangent. FIRE moves it to 0.3 eV/Å or for 25 steps, and then, with its top image climbing and looser limits for the others, to 0.04 eV/Å or for 80 steps. A band that passes a resting place is split there. A top image that hasn't settled is then moved on its own, by BFGS. A hop is given up if its ends relax to other places, if over 0.12 eV/Å is left on its top image, or if an atom jumps over 2.2 Å between images. In a larger cell BFGS relaxes each form and saddle to 0.01 eV/Å or for 110 steps, with a saddle kept from moving along its unstable mode, or along its band if none is found. It counts as lost there if its fastest atom's distance to one of its 4 nearest neighbours changes by over 0.3 Å. Any band still running 120 minutes into the search is stopped, and so is any relaxation at 180 minutes.", "Fixed settings of the denser bands in PET-MAD: up to 12 hops that still have no saddle, and may decide the easiest path or the barrier that was asked for, get such bands from two starts, and keep the lower. Those have 7 to 35 images between their ends, whatever number the run has set, and springs of 5 eV/Å². FIRE moves them whole for up to 250 steps, and only then do their top images climb, by BFGS. They are given up 220 minutes into the search, and in this potential the search's other two limits on time are 180 minutes longer than usual.", "Fixed settings of DFT's correction of a hop: it takes up to 10 quasi-Newton steps, which start from the potential's force constants and move no atom over 0.2 Å. They end once the next is predicted to change the energy by under 0.02 eV, or 0.06 after the last that is allowed, and that change is added. A saddle whose first forces reach 0.15 eV/Å (rms) is also tested by a step off it, if any step is left. HSE06 takes its own such steps after the semilocal functional's, from that one's geometry and force constants wherever it has settled the cell.", "The values leave out spin–orbit coupling.", "The remaining notes are on the crystal's structure and ground state.", "Without spin–orbit coupling, a narrow gap in r²SCAN+rVV10 of a compound of Sb, Te, Hg or Tl can be too wide as well as too narrow.", "With spin–orbit coupling a gap in r²SCAN+rVV10 is usually too narrow, so it needn't be nearer the real one than the gap without."], "values": {"barrier_eV": 1.35, "path_crosses_the_crystal": "along c", "hops_calculated_in_DFT": [{"between": "two Zn sites", "length_Å": 3.48, "direction": "along c", "saddle_above_the_lowest_form_eV": 1.35}], "neighbours_of_the_moving_ion": {"at_the_limiting_saddle": "2 Sb at 2.48 Å and 2 Ba at 3.07 Å", "nearest_other_atom_there": "Sb at 4.20 Å", "nearest_Sb_there_had_they_not_moved": "2.15 Å", "nearest_Sb_when_it_is_on_its_lattice_site": "4 at 2.77 Å"}, "size_correction_in_the_barrier_eV": -0.01, "by_the_learned_potential_alone": {"barrier_eV": 1.34, "energies_along_the_limiting_hop_without_size_correction_eV": [0.0, 0.21, 0.73, 1.19, 1.36, 1.22, 0.75, 0.22, 0.0], "limiting_hop_bows_by_Å": 0.0}}, "structure": {"cell": {"a": 7.197, "b": 14.161, "c": 6.966}, "sites": [["Ba", "8j", 0.2038, 0.3632, 0], ["Zn", "4a", 0, 0, 0.25], ["Sb", "8j", 0.2054, 0.1104, 0]], "relaxed_in": "r²SCAN+rVV10", "starting_structure": "a measured one from the Crystallography Open Database"}, "ground_state": {"method": "r²SCAN+rVV10", "program": "dft", "energy_above_hull_meV_per_atom": 0, "magnetic_order": "none"}, "notes_on_the_results": {"notes": ["The supercell has 80 atoms and repeats every 14.4 Å, with the crystal's lattice held. The vacancy is made by removing Zn²⁺, against a uniform background charge, so no polaron goes with it. The lattice is r²SCAN+rVV10's, and HSE06's own could give another barrier. Nothing is added to HSE06 for the dispersion forces that the ground state's method has. The potential has no notion of charge, so its own energies may be those of another charge.", "For comparison, r²SCAN+rVV10 by the DFT code puts the limiting saddle 1.31 eV above the same form of the vacancy, with the same correction for the cell's size, where HSE06 has 1.35. r²SCAN+rVV10's forces were already small for the vacancy and the saddle, which it left as the potential had relaxed them.", "On the vacancy as the potential had relaxed it, HSE06 found forces of 0.06 eV/Å (rms), and took 1 step, which moved atoms by up to 0.03 Å. On the saddle as the potential had relaxed it, HSE06 found forces of 0.06 eV/Å (rms), and took 1 step, which moved atoms by up to 0.04 Å.", "In the supercell the potential has 1.36 eV for the saddle that limits its own easiest path, and on the same structures, with no atom moved, a second potential, PET-OMat, has 1.27 eV."]}, "run_times": {"this_property": ["HSE06 single point (10 atoms, 32 k-points): 31 s on 16 vCPUs (Intel Xeon).", "HSE06 single point, 4 runs (79 atoms, 3 k-points, charged cell): 2.4 to 7.7 min each on 32 vCPUs, summing to 21 min.", "The learned potential PET-MAD, relaxations and nudged elastic bands for a vacancy's hops, then single points of the smaller cell in PET-OMat (79 atoms, at least 1 path, minima and saddles relaxed again with 319 atoms): 60 s on 16 vCPUs (Intel Xeon).", "The learned potential PET-MAD, finite-difference Hessian to precondition DFT's steps, 2 runs (79 atoms): 96 to 97 s each on 4 vCPUs (AMD EPYC).", "r²SCAN+rVV10 single point, 2 runs (79 atoms, 3 k-points, charged cell): 21 to 25 s each on 16 vCPUs (AMD EPYC).", "Together these used 12 vCPU-hours."]}}